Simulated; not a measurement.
{"material": "amorphous Si₆₁B₃₀Zr₉ oxide", "nominal_atomic_percent": {"B": 10.53, "O": 64.91, "Si": 21.4, "Zr": 3.16}, "how_its_cells_were_made": "The learned potential PET-MAD-S 1.6 cooled 6 melts of about 99 atoms (starting temperature 3900 to 4500 K) at 110 to 120 K/ps, with its pressure corrected to DFT's, to 45% of their starting temperature, and then to 300 K in a few ps. VASP, in r²SCAN+rVV10 without spin, then relaxed each glass's atoms and volume at 0 K. Springs kept the hot anions from pairing. So fast a quench leaves more disorder than a real glass has, and the composition may really crystallise or unmix.", "cell": "Number 6 of 6. One cell's values scatter about the glass's.", "atoms_in_the_cell": {"B": 10, "O": 65, "Si": 21, "Zr": 4}, "structure": {"method": "A learned potential's quench, last relaxed in r²SCAN+rVV10 by our DFT code.", "cubic_cell_side_angstrom": 11.275, "positions_angstrom": {"B": [[0.62, 6.57, 6.02], [9.52, 10.64, 10.8], [4.18, 4.66, 5.82], [2.74, 3.47, 7.26], [0.68, 5.77, 3.75], [4.79, 2.53, 8.3], [2.47, 1.12, 4.87], [8.26, 1.0, 9.46], [5.81, 2.61, 10.74], [7.95, 3.13, 2.73]], "O": [[7.02, 3.94, 3.32], [6.48, 8.97, 3.76], [1.57, 5.22, 2.88], [1.68, 7.05, 6.73], [2.06, 6.56, 10.19], [1.82, 8.13, 3.35], [3.88, 1.25, 2.0], [5.52, 8.87, 9.59], [0.56, 4.8, 0.08], [10.6, 9.83, 6.66], [7.33, 5.63, 5.36], [8.34, 4.8, 7.95], [10.98, 9.26, 2.44], [8.41, 8.41, 6.03], [1.11, 2.48, 10.11], [6.26, 6.92, 8.01], [9.34, 0.57, 10.17], [3.04, 3.91, 6.02], [8.64, 2.17, 3.42], [10.0, 9.54, 10.11], [6.08, 11.07, 5.73], [1.44, 0.48, 5.47], [5.83, 10.76, 1.9], [8.79, 8.09, 1.76], [11.24, 1.13, 8.11], [8.75, 0.48, 5.58], [8.78, 4.47, 10.47], [5.96, 1.73, 0.5], [3.47, 6.05, 1.12], [9.29, 7.88, 8.22], [5.24, 4.07, 5.24], [1.47, 3.16, 7.54], [6.25, 8.24, 1.19], [7.43, 5.87, 0.99], [0.82, 5.59, 5.1], [1.79, 2.74, 1.31], [3.72, 3.36, 8.24], [11.01, 6.66, 3.28], [4.15, 8.89, 2.69], [4.32, 11.12, 11.04], [10.51, 3.62, 8.7], [2.19, 1.95, 3.8], [5.32, 1.93, 7.21], [6.29, 3.88, 10.88], [3.04, 4.18, 10.73], [4.19, 5.94, 6.29], [7.65, 2.99, 5.67], [3.75, 3.84, 2.64], [10.31, 2.35, 5.55], [4.3, 10.96, 7.7], [8.21, 3.33, 1.41], [10.64, 7.1, 6.23], [4.65, 6.33, 10.0], [3.55, 8.29, 5.31], [0.77, 7.37, 0.99], [9.26, 10.56, 0.85], [7.23, 0.14, 9.23], [8.8, 10.26, 3.4], [8.13, 7.71, 10.55], [8.21, 2.31, 9.0], [10.67, 6.91, 10.14], [3.76, 0.95, 5.3], [3.81, 6.38, 3.6], [3.79, 7.85, 7.96], [5.25, 2.14, 9.56]], "Si": [[8.81, 2.04, 5.05], [6.81, 4.17, 4.91], [3.36, 5.78, 10.8], [5.05, 7.49, 8.92], [3.37, 7.95, 3.74], [7.66, 4.41, 0.34], [8.95, 3.76, 9.02], [7.62, 7.46, 0.82], [4.84, 0.55, 6.43], [0.49, 7.87, 2.48], [4.96, 0.55, 1.05], [0.44, 2.56, 8.64], [5.71, 9.21, 2.38], [0.66, 6.39, 10.99], [3.29, 7.26, 6.55], [9.54, 8.02, 9.84], [9.89, 8.45, 6.77], [2.9, 2.45, 2.46], [3.17, 5.34, 2.55], [9.42, 9.56, 2.12], [1.61, 3.54, 11.2]], "Zr": [[7.61, 10.04, 4.98], [10.94, 0.56, 6.27], [7.83, 6.44, 7.05], [5.34, 10.81, 9.37]]}}, "density": {"method": "The volume that VASP's r²SCAN+rVV10 gave after the learned potential's quench.", "known_error": "It was 4% from the measured density (root mean square) in 45 oxide glasses and dense films.", "g_per_cm3": 2.44}, "thermal_conductivity": {"method": "Calculated by the harmonic theory of Allen and Feldman, in r²SCAN+rVV10 without spin, by our plane-wave PAW DFT code. That relaxed the cell's atoms again at its volume, to 0.003 eV/Å, and found its force constants by perturbation theory, at 500 eV and Γ. They were interpolated to 4×4×4 wavevectors, with the long-ranged forces of the Born charges. A mode's diffusivity sums its couplings to the others by the heat flux, and we gave that sum's delta function a Gaussian's standard deviation of 1.6 meV, which is four spacings of the lower half of the modes. The modes have Bose–Einstein statistics, and the structure is frozen at every temperature. Anharmonicity, the long free paths of sound waves, any electrons' heat and a film's interfaces are left out.", "known_error": "It usually reads low, and it failed its check on films. For about 55 bulk oxide glasses at room temperature, it gave a median 0.8 of the measured value, and 0.65 to 1.1 for eight in ten. About a quarter of those were measured as diffusivities, which we multiplied by our own heat capacities. For 19 oxide and nitride films the median was 0.8 too, but that range was 0.5 to 1.6, and it predicted the changes between one laboratory's films no better than assuming none. In–Zn and In–Ga–Zn oxides read 0.45 to 0.75, and no oxide of Hf or Zr could be checked. Other temperatures are nearly unchecked, and the cold values can be much lower still, as Si₃N₄'s was at 100 K.", "at_300_k_w_per_m_k": 0.688, "along_x_y_and_z_at_300_k_w_per_m_k": [0.633, 0.659, 0.773], "by_temperature_w_per_m_k": {"100 K": 0.379, "150 K": 0.497, "200 K": 0.579, "250 K": 0.641, "300 K": 0.688, "400 K": 0.759, "500 K": 0.806, "600 K": 0.838}}, "dielectric_response": {"method": "Perturbation theory in r²SCAN+rVV10 by our DFT code, on a shifted 2×2×2 mesh, with the ions' part from the harmonic modes at Γ. One soft mode can dominate that part in a cell.", "known_error": "These weren't themselves checked against measurements. In 356 oxide cells both constants were a median 2% above those of a method in VASP, whose static constant erred by about 25% against measured oxides. That one was 1.6 to 1.8 times too high for five of nine films with much La or Zr, and only 0.4 to 0.6 of the four highest measured constants, those of Nb₂O₅, SrTa₂O₆, LaLuO₃ and a bismuth borate.", "electronic_dielectric_constant": 2.34, "static_dielectric_constant": 4.42, "mean_born_charges_e": {"B": 2.3, "O": -1.68, "Si": 3.31, "Zr": 4.21}}, "run_times": ["r²SCAN+rVV10 relaxation, perturbation theory with a field and Allen–Feldman sums in our DFT code (100 atoms): 438 s on 16 vCPUs (AMD EPYC)."]}